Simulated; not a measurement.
{"formula": "Ru5Ir3", "space_group": "Pmm2", "property": "relaxed structure and formation energy", "method": {"name": "r²SCAN", "program": "dft", "known_error": "On alloys and other crystals with few anions or none in our tests, it missed measured formation enthalpies by 0.05 eV per atom and volumes by 1.5% on average. Its competing phases and elements may have used any of our builds. Put on one zero, their energies agreed within 0.13 meV per atom in nine of ten, but about one magnetic run in fifty ended in another state."}, "notes": ["A learned potential took the relaxation's first steps, and DFT finished it. No distortion of lower symmetry was looked for, except any that an order of spins or orbitals brings, so the crystal may be unstable against one.", "The values with spin–orbit coupling rest on a further run, with no atom moved. All the others leave it out.", "The hull is built from a list of measured and predicted phases of these elements, in the same method. Most of those were relaxed by a learned potential and then loosely by DFT, which in a few left the potential's cell as it was.", "In our tests the cohesive energies of 22 transition metals missed by 0.4 eV per atom on average, and a compound carries its elements' errors in proportion.", "The states at the Fermi level are averaged over about 0.1 eV.", "A label such as Ru1 counts that element's sites, in the structure's order.", "The formation energy is relative to hcp Ru and fcc Ir.", "Our list of phases has no other structure of this formula, so none was compared."], "values": {"formation_energy_eV_per_atom": -0.025, "energy_above_hull_meV_per_atom": 31, "cohesive_energy_eV_per_atom": 6.63, "band_gap_eV": 0.0, "states_at_fermi_level_per_eV_per_atom": 0.8, "unenhanced_sommerfeld_coefficient_mJ_per_K2_per_mol_of_atoms": 1.87, "density_g_per_cm3": 16.32, "volume_Å3_per_atom": 13.76, "magnetic_order": "none", "formation_energy_with_spin_orbit_eV_per_atom": -0.027, "band_gap_with_spin_orbit_eV": 0.0, "states_at_fermi_level_with_spin_orbit_per_eV_per_atom": 0.8, "dimensions_of_bonding": 3, "is_polar": true, "nearest_neighbours_Å": {"Ru–Ru": 2.64, "Ru–Ir": 2.66, "Ir–Ir": 2.67}, "neighbours": {"Ru1": "6 Ru (2 at 2.65, 2 at 2.70 and 2 at 2.72 Å) and 6 Ir (4 at 2.66 and 2 at 2.75 Å) [anticuboctahedron]", "Ru2": "8 Ru (4 at 2.66, 2 at 2.68 and 2 at 2.72 Å) and 4 Ir (2 at 2.67 and 2 at 2.75 Å) [anticuboctahedron]", "Ru3 and Ru5": "10 Ru at 2.64 to 2.72 Å and 2 Ir at 2.71 to 2.72 Å [anticuboctahedron]", "Ru4": "12 Ru at 2.64 to 2.72 Å [anticuboctahedron]", "Ir1 and Ir2": "8 Ir at 2.67 to 2.77 Å and 4 Ru at 2.67 to 2.75 Å [anticuboctahedron]", "Ir3": "6 Ru (4 at 2.66 and 2 at 2.71 Å) and 6 Ir (2 at 2.69, 2 at 2.72 and 2 at 2.77 Å) [anticuboctahedron]"}, "lowest_mixture_of_other_formulas": [{"formula": "Ru2Ir", "space_group": "Cmcm", "share_of_atoms": 0.75, "formation_energy_eV_per_atom": -0.057, "structure_is_from": "Alexandria"}, {"formula": "RuIr", "space_group": "Pmma", "share_of_atoms": 0.25, "formation_energy_eV_per_atom": -0.052, "structure_is_from": "our own calculations"}], "energy_above_that_mixture_meV_per_atom": 31}, "structure": {"cell": {"a": 2.718, "b": 4.298, "c": 9.425}, "sites": [["Ru", "1a", 0, 0, 0], ["Ru", "1a", 0, 0, 0.4924], ["Ru", "1b", 0, 0.5, 0.165], ["Ru", "1c", 0.5, 0, 0.2476], ["Ru", "1d", 0.5, 0.5, 0.41], ["Ir", "1b", 0, 0.5, 0.6605], ["Ir", "1c", 0.5, 0, 0.7458], ["Ir", "1d", 0.5, 0.5, 0.9167]], "relaxed_in": "r²SCAN", "before_relaxation": {"source": "a calculated one from the Alexandria database", "space_group": "Pmm2", "cell": {"a": 2.747, "b": 4.33, "c": 9.508}, "sites": [["Ru", "1a", 0, 0, 0], ["Ru", "1a", 0, 0, 0.4937], ["Ru", "1b", 0, 0.5, 0.1658], ["Ru", "1c", 0.5, 0, 0.2476], ["Ru", "1d", 0.5, 0.5, 0.4117], ["Ir", "1b", 0, 0.5, 0.6613], ["Ir", "1c", 0.5, 0, 0.7466], ["Ir", "1d", 0.5, 0.5, 0.9168]]}}, "notes_on_the_results": {"notes": ["No lower state came from starting with parallel or opposed spins."]}, "run_times": {"relaxation_and_ground_state": ["The learned potential PET-MAD, first guess at the structure, which DFT may not use (8 atoms): 15 s on 4 vCPUs (Intel Xeon).", "r²SCAN single point, 10 runs (8 atoms): from 8 s (294 k-points, light settings) to 17 s (792 k-points) on 4 vCPUs, summing to 2.1 min.", "r²SCAN single point, 5 runs (16 atoms, spin-polarised, light settings): from 9 s (147 k-points) to 38 s (150 k-points) on 16 vCPUs, summing to 2.1 min.", "r²SCAN relaxation, 2 runs (8 atoms): 20 s (360 k-points, 6 steps) and 53 s (792 k-points, 4 steps) on 4 vCPUs.", "r²SCAN single point with band energies (8 atoms, 396 k-points, bands at 336 k-points): 37 s on 4 vCPUs (AMD EPYC 9R45).", "r²SCAN single point with density of states (8 atoms, 231 k-points, 1,848-point k-mesh for the density of states): 49 s on 4 vCPUs (Intel Xeon 6975P-C).", "r²SCAN+SOC single point with density of states (8 atoms, 231 k-points, 1,848-point k-mesh for the density of states): 1.8 min on 4 vCPUs (Intel Xeon 6975P-C).", "Together these used 60 vCPU-minutes."]}}